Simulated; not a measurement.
{"formula": "PrGeBO5", "space_group": "P3_1", "property": "band gap", "method": {"name": "HSE06, without phonons or spin–orbit coupling", "program": "our DFT code"}, "notes": ["Real 4f levels can lie within the gap, and absorb light below it.", "The remaining notes are on the crystal's structure and ground state.", "Pr is calculated as trivalent, with its 4f electrons held in the core, so their moment and levels are left out. Its PAW file is pslibrary's, regenerated with an added f projector that was set by agreement with VASP.", "Pr's filled 4f level can really lie above the anions' bands, and narrow the gap greatly. Pr₂O₃'s measured optical gap is 3.9 eV (quoted by Boust et al., arXiv:2110.00400), while in our test HSE06 gave 5.3 with Pr's 4f shell frozen."], "values": {"band_gap_eV": 6.04, "gap_type": "direct", "valence_top_at": "Γ", "conduction_bottom_at": "Γ", "least_direct_gap_eV": 6.04}, "structure": {"cell": {"a": 12.109, "c": 6.788}, "sites": [["Pr", "3a", 0.0564, 0.5278, 0], ["Pr", "3a", 0.138, 0.8616, 0.3368], ["Pr", "3a", 0.39, 0.1962, 0.9975], ["Ge", "3a", 0.0545, 0.5256, 0.4991], ["Ge", "3a", 0.1388, 0.2791, 0.1716], ["Ge", "3a", 0.3874, 0.1928, 0.4976], ["B", "3a", 0.0723, 0.044, 0.9727], ["B", "3a", 0.2891, 0.5939, 0.7019], ["B", "3a", 0.622, 0.3613, 0.2953], ["O", "3a", 0.0066, 0.9696, 0.4366], ["O", "3a", 0.0109, 0.8298, 0.6801], ["O", "3a", 0.0172, 0.1702, 0.3331], ["O", "3a", 0.0939, 0.3502, 0.9937], ["O", "3a", 0.1151, 0.7495, 0.0149], ["O", "3a", 0.1521, 0.4959, 0.6614], ["O", "3a", 0.1631, 0.6487, 0.3392], ["O", "3a", 0.2959, 0.6336, 0.9062], ["O", "3a", 0.3073, 0.2266, 0.6743], ["O", "3a", 0.3094, 0.0789, 0.3192], ["O", "3a", 0.4324, 0.4127, 0.0086], ["O", "3a", 0.4436, 0.0298, 0.9877], ["O", "3a", 0.4849, 0.3208, 0.3364], ["O", "3a", 0.4967, 0.1787, 0.6564], ["O", "3a", 0.6295, 0.3277, 0.0918]], "relaxed_in": "r²SCAN", "starting_structure": "a calculated one from the Materials Project"}, "ground_state": {"method": "r²SCAN", "program": "our DFT code", "energy_above_hull_meV_per_atom": 0, "band_gap_eV": 4.84, "magnetic_order_without_4f_moments": "none"}, "notes_on_the_results": {"on_the_method": {"known_error": "In our tests on 19 crystals other than halides to which it gave over 6 eV, HSE06 missed the measured gap, mostly an edge of absorption, by 0.65 eV on average, and was usually too narrow."}}, "run_times": {"this_property": ["Our DFT code, HSE06 single point with band energies (72 atoms, 9 k-points, bands at 3 k-points): 9.4 min on 32 vCPUs (Intel Xeon)."]}}